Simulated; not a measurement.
{"formula": "C16H26Cl4N2O8Pt", "space_group": "P-1", "property": "band gap under pressure", "method": {"name": "r²SCAN+rVV10, from cells of slightly less and more volume with the shape and atoms relaxed, at 0 K", "program": "dft", "known_error": "In our tests of r²SCAN on nine mostly stiff crystals without moments, the gap's dE/d ln V was on average 1.0 eV from the measured one and its dE/dP 7 meV per GPa, though a soft crystal's error per GPa can be many times that."}, "notes": ["Its molecules, chains or layers are only weakly bound to one another, so the modulus, and any slope per GPa, is rough.", "The slopes leave out spin–orbit coupling, which can change them.", "The remaining notes are on the crystal's structure and ground state.", "In a crystal of molecules, the gap in r²SCAN+rVV10 was typically 35 to 45% narrower than by G₀W₀ in our tests.", "With spin–orbit coupling a gap in r²SCAN+rVV10 is usually too narrow, so it needn't be nearer the real one than the gap without."], "caution": "Some of these results are doubtful; see the notes after them.", "structure": {"cell": {"a": 6.373, "b": 6.986, "c": 12.927, "alpha": 89.33, "beta": 88.08, "gamma": 70.91}, "sites": [["N", "2i", 0.4338, 0.3486, 0.1133], ["H", "2i", 0.0259, 1.0015, 0.6962], ["H", "2i", 0.0932, 0.3854, 0.4307], ["H", "2i", 0.1267, 0.3693, 0.1854], ["H", "2i", 0.1131, 0.4512, 0.0548], ["H", "2i", 0.1104, 0.8752, 0.5963], ["H", "2i", 0.162, 0.6079, 0.1531], ["H", "2i", 0.2768, 0.6221, 0.9533], ["H", "2i", 0.2772, 0.7729, 0.8004], ["H", "2i", 0.3188, 0.1816, 0.6638], ["H", "2i", 0.3831, 0.8999, 0.4764], ["H", "2i", 0.4571, 0.2143, 0.0739], ["H", "2i", 0.4694, 0.3928, 0.9014], ["H", "2i", 0.4898, 0.1617, 0.2444], ["Pt", "1a", 0, 0, 0], ["C", "2i", 0.1898, 0.4534, 0.1281], ["C", "2i", 0.2785, 0.6413, 0.442], ["C", "2i", 0.3235, 0.4764, 0.3685], ["C", "2i", 0.4098, 0.7707, 0.4261], ["C", "2i", 0.4298, 0.2688, 0.6496], ["C", "2i", 0.4516, 0.5277, 0.9469], ["C", "2i", 0.4553, 0.7149, 0.7839], ["C", "2i", 0.4853, 0.4507, 0.2931], ["O", "2i", 0.136, 0.6605, 0.5136], ["O", "2i", 0.1316, 0.9823, 0.6385], ["O", "2i", 0.208, 0.3482, 0.3745], ["O", "2i", 0.3899, 0.425, 0.7147], ["Cl", "2i", 0.1846, 0.9695, 0.1537], ["Cl", "2i", 0.2553, 0.1275, 0.9207]], "relaxed_in": "r²SCAN+rVV10", "starting_structure": "a measured one from the Crystallography Open Database"}, "values": {"gap_slope_with_pressure_meV_per_GPa": -15.4, "gap_slope_with_log_volume_eV": 0.26, "least_direct_gap_slope_with_log_volume_eV": 0.26, "hydrostatic_bulk_modulus_GPa": 17.1}, "ground_state": {"method": "r²SCAN+rVV10", "program": "dft", "energy_above_hull_meV_per_atom": 223, "band_gap_eV": 2.58, "band_gap_with_spin_orbit_eV": 2.38, "magnetic_order": "none"}, "notes_on_the_results": {"notes": ["With 2% less and more volume (steps of 0.02 in ln V), and the shape and atoms relaxed, the pressure changes by +0.37 and −0.32 GPa, which is a bulk modulus of 17.1 GPa. Each 1% of volume changes a by 0.48%, b by 0.22% and c by 0.27%, and the angles too.", "The r²SCAN+rVV10 gap changes by −5 meV when squeezed and by +5 meV when stretched, so dE/d ln V is 0.26 eV and dE/dP is −15.4 meV per GPa.", "The gap stays direct, so the least direct gap has nearly the same slope.", "A slope of under 1 eV in the volume is within the method's error, so even its sign is unsure."]}, "run_times": {"this_property": ["r²SCAN+rVV10 relaxation in a fixed cell, 11 runs (57 atoms, 90 k-points): from 29 s (1 step) to 3.2 min (10 steps) on 16 vCPUs (Intel Xeon), summing to 19 min.", "r²SCAN+rVV10 single point with band energies, 3 runs (57 atoms, 18 k-points): from 13 s (bands at 38 k-points) to 28 s (bands at 62 k-points) on 16 vCPUs (Intel Xeon), summing to 65 s.", "Together these used 5.4 vCPU-hours."]}}